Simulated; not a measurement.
{"film": "amorphous LaAlO₃", "guest": "Ir", "method": "Plane-wave PAW DFT in our DFT code, at Γ, in fixed periodic cells with one added atom of the guest. Many starts were proposed by a learned potential, and r²SCAN found every structure here, with a cutoff of 330 eV, coarse grids and a held total spin. Energies are single points at those structures, with a free spin and the program's search for lower electronic states, in r²SCAN, r²SCAN+rVV10 and PBEsol at 570 eV, and in HSE06 and DD-PBE0 at 510 eV. (The cutoffs are smooth, and the program's warnings quote their upper ends, 10% higher.) Another method may prefer another site, spin or path than r²SCAN's. DD-PBE0 is PBE0 with 1/ε∞ of exact exchange, here 0.29. A full shell with a wide gap was tested for a magnetic state only in r²SCAN. There is no spin–orbit coupling, and no thermal or zero-point term. A cell's highest filled and lowest empty Kohn–Sham levels are given where they lie at the guest, shifted for its images, which can put them outside the gap.", "cells": "The film is modelled by 6 periodic cells, with no surface, which were chosen from 8 for a low energy and a wide gap. First the learned potential PET-MAD-S 1.6 quenched them from the melt at a median rate of about 60 K/ps, with springs to keep hot anions from pairing. r²SCAN, in an earlier build of our DFT code, then aged each by keeping whichever of over 100 local disturbances lowered it, and r²SCAN+rVV10 relaxed it to zero stress. This record uses 2 of them.", "check_against_measurements": "We found no measured energy of solution or charge level to check these against. Ten ions' bonds in silica, two silicate glasses and As₂Se₃ were a mean of 3.7% from those in X-ray absorption, and mostly too long, which missed our mark of 3%. The measured ions have compensating charges nearby, which these lack, and six are in a glass of another composition.", "known_errors": "Cells scatter by a median 0.14 eV, and in 10 trials another seed's first search moved the stablest energy by a mean of 0.15 eV (each about 6% of a typical one), and at worst by 0.65 eV. In cells four times as large, 9 energies at charge +1 moved by a mean of 0.02 eV (about 1%), 16 at +2 by 0.10 eV (2%), and 10 at higher charges by 0.25 eV (5%), and at worst by 0.53 eV. About a tenth of charged sites have a potential that is centred away from the guest, and can be further off. VASP's r²SCAN, at the same structures, differed from 21 energies of solution by a mean of 0.04 eV (1.5%). A search twice as hard found a site over 0.1 eV lower for 16 of 81 charges, and ended that much higher for 3. Real films have rarer and deeper sites, and other defects, than a few small cells do, and their density may differ.", "film_alone": {"atoms_in_a_cell": {"Al": 21, "La": 21, "O": 63}, "density_g_per_cm3": 4.99, "r²SCAN_permittivity_at_Γ_as_a_median_of_three_cells": {"static": 16.14, "optical": 3.48}, "gap_at_Γ_eV": {"r²SCAN": 4.15, "r²SCAN+rVV10": 4.06, "PBEsol": 3.61, "HSE06": 5.2, "DD-PBE0": 6.3}}, "definitions": "An energy of solution is that of moving one atom from its own crystal (fcc Ir, relaxed in each semilocal method on a dense mesh), or from the vacuum, to the lowest site found in a cell. Any electrons go to or from the middle of that method's gap. A real contact sets another Fermi level, and each eV higher adds the charge × 1 eV, so a negative energy needn't mean that the metal dissolves. A charge is the whole cell's, and needn't be the guest's oxidation state. Its images are corrected by Kumagai and Oba's scheme. Charges from −1 to +3 were tried. A learned potential relaxed over 100 starts in a cell, in its voids and its bonds, and at each charge r²SCAN relaxed the lowest few and some others. In cell 1 r²SCAN also started from low sites found there for Fe, Zn and Au. In cell 2 r²SCAN also started from low sites found there for Cu, Ti and Au. The guest replaces no atom, so a slow reaction with the film could end lower. A charge has values only if r²SCAN leaves no loose electron, hole or spin in the film in at least half of the cells, though the film's own bonds may take up or give a pair of electrons. A level under 0 or over the gap lies in a band. Two of the film's atoms count as bonded up to 0.33 Å over their covalent radii's sum, unless both are Si, Ge, B or P and they share two or more N, O or C neighbours. A bond is listed as broken or made only if their distance also changes by over 0.5 Å, and a metal's contacts with metals, Si or Ge aren't listed.", "stablest_charge_at_mid-gap": {"r²SCAN": "+1", "r²SCAN+rVV10": "+1", "PBEsol": "+1", "HSE06": "+2", "DD-PBE0": "+2"}, "its_mean_energy_of_solution_eV": {"from_its_crystal": {"r²SCAN": 2.85, "r²SCAN+rVV10": 2.75, "PBEsol": 2.89}, "from_the_free_atom": {"r²SCAN": -4.26, "r²SCAN+rVV10": -4.82, "PBEsol": -5.48, "HSE06": -3.9, "DD-PBE0": -4.01}}, "references'_moments_μB": {"the_free_atom": 3.0}, "mean_charge_levels_over_the_valence_edge_eV": {"r²SCAN": {"+3/+2": 1.16, "+2/+1": 1.92, "+1/−1": 2.47}, "r²SCAN+rVV10": {"+3/+2": 1.16, "+2/+1": 1.92, "+1/−1": 2.46}, "PBEsol": {"+3/+2": 0.95, "+2/+1": 1.46, "+1/−1": 2.14}, "HSE06": {"+3/+2": 1.77, "+2/+1": 2.63, "+1/−1": 3.25}, "DD-PBE0": {"+3/+2": 2.38, "+2/+1": 3.29, "+1/−1": 3.91}}, "methods_agree_on": {"the_stablest_charge": false, "the_sign_from_its_crystal": true, "the_sign_from_the_free_atom": true}, "by_charge": {"−1": {"mean_from_its_crystal_eV": {"r²SCAN": 3.64, "r²SCAN+rVV10": 3.61, "PBEsol": 3.57}, "mean_from_the_free_atom_eV": {"r²SCAN": -3.47, "r²SCAN+rVV10": -3.97, "PBEsol": -4.81, "HSE06": -2.57, "DD-PBE0": -2.35}, "r²SCAN_lowest_sites": {"cell 1": {"from_its_crystal_eV": 4.0, "charge_correction_in_that_eV": 0.14, "film's_bonds_changed": {"broken": {"La–O": 1}, "made": {"La–O": 1}}, "neighbours_Å": "O 2.02, O 2.09, Al 2.49, La 2.84", "guest's_Bader_charge_e": -0.8, "cell's_moment_μB": 0, "highest_filled_level": {"over_the_film's_valence_edge_eV": 1.73, "share_on_the_guest": 0.67}, "atoms_within_3.6_Å_of_the_guest_xyz": "O -1.57 0.08 -1.27; O 1.58 -0.18 1.35; Al 0.39 0.87 2.30; Al 2.02 -1.55 0.27; La -2.02 1.98 0.19; O 1.59 -2.19 -1.33; Al -2.58 -1.31 -0.95; La 2.62 1.56 -0.06; La -0.09 1.04 -2.96; O 2.19 0.90 -2.15; O -1.29 1.49 2.54; Al 2.50 -0.86 -2.24; O -3.28 -1.09 0.70; O 3.42 -0.78 -0.47; O 1.33 2.40 2.23"}, "cell 2": {"from_its_crystal_eV": 3.28, "charge_correction_in_that_eV": 0.12, "film's_bonds_changed": {"broken": {"La–O": 1}, "made": {"La–O": 1}}, "neighbours_Å": "O 2.04, O 2.10, La 2.83, La 3.54", "guest's_Bader_charge_e": -0.72, "cell's_moment_μB": 0, "highest_filled_level": {"over_the_film's_valence_edge_eV": 2.11, "share_on_the_guest": 0.67}, "atoms_within_3.6_Å_of_the_guest_xyz": "O -1.73 -0.70 -0.84; O 1.80 0.83 0.70; Al -0.59 -1.13 -2.20; Al 2.28 -0.76 1.32; La 1.88 1.07 -1.82; La 0.45 2.93 1.08; La -2.43 1.70 -1.15; O 1.25 -1.66 2.47; O -2.92 1.11 1.04; O -0.11 -2.81 -1.76; O -0.58 1.75 2.76; Al -2.06 0.88 2.53; O -0.35 1.78 -2.86; O 2.75 -2.11 0.26; O 0.86 -0.81 -3.28; La 0.44 -3.40 0.90"}}}, "0": {"mean_from_its_crystal_eV": {"r²SCAN": 3.46, "r²SCAN+rVV10": 3.41, "PBEsol": 3.61}, "mean_from_the_free_atom_eV": {"r²SCAN": -3.64, "r²SCAN+rVV10": -4.16, "PBEsol": -4.76, "HSE06": -3.05, "DD-PBE0": -2.97}, "r²SCAN_lowest_sites": {"cell 1": {"from_its_crystal_eV": 3.92, "film's_bonds_changed": {"broken": {"La–O": 1}, "made": {"La–O": 1}}, "neighbours_Å": "O 2.00, O 2.03, La 2.78, Al 2.79", "guest's_Bader_charge_e": -0.15, "cell's_moment_μB": 1.0, "guest's_Hirshfeld_moment_μB": 0.79, "highest_filled_level": {"over_the_film's_valence_edge_eV": 1.61, "share_on_the_guest": 0.69}, "lowest_empty_level": {"over_the_film's_valence_edge_eV": 2.71, "share_on_the_guest": 0.7}, "atoms_within_3.6_Å_of_the_guest_xyz": "O 0.77 1.58 -0.95; O -0.19 -1.89 0.72; Al -0.30 -2.60 -0.89; La 2.25 -1.01 1.29; Al -2.39 -0.44 -1.38; Al -0.58 2.12 -1.97; O -2.92 -0.79 0.27; O -1.94 1.02 -2.22; O -1.49 -1.88 -2.01; La 1.81 -0.28 -2.56; O 0.37 1.71 2.82; O -2.02 2.46 0.98; O 1.17 -2.79 -1.75; O 2.95 1.35 1.50"}, "cell 2": {"from_its_crystal_eV": 3.0, "film's_bonds_changed": {"broken": {"La–O": 1}, "made": {"La–O": 1}}, "neighbours_Å": "O 1.96, O 2.01, Al 3.19, La 3.61", "guest's_Bader_charge_e": -0.2, "cell's_moment_μB": 1.0, "guest's_Hirshfeld_moment_μB": 0.78, "highest_filled_level": {"over_the_film's_valence_edge_eV": 1.71, "share_on_the_guest": 0.65}, "lowest_empty_level": {"over_the_film's_valence_edge_eV": 2.71, "share_on_the_guest": 0.68}, "atoms_within_3.6_Å_of_the_guest_xyz": "O -1.54 -0.63 -1.04; O 1.80 0.73 0.54; Al 2.38 -0.84 1.18; Al -0.58 -1.23 -2.43; La 2.01 1.05 -2.02; La 0.48 2.97 0.92; O 1.31 -1.70 2.31; O -0.54 1.75 2.59; O -2.86 1.06 0.85; Al -2.00 0.85 2.35; La -2.41 1.73 -1.33; O -0.28 1.72 -2.96; O -0.08 -2.86 -1.93; O 2.78 -2.15 0.06; O 0.91 -0.81 -3.34"}}}, "+1": {"mean_from_its_crystal_eV": {"r²SCAN": 2.85, "r²SCAN+rVV10": 2.75, "PBEsol": 2.89}, "mean_from_the_free_atom_eV": {"r²SCAN": -4.26, "r²SCAN+rVV10": -4.82, "PBEsol": -5.48, "HSE06": -3.87, "DD-PBE0": -3.87}, "r²SCAN_lowest_sites": {"cell 1": {"from_its_crystal_eV": 3.08, "charge_correction_in_that_eV": 0.06, "film's_bonds_changed": {"broken": {"La–O": 1}, "made": {"La–O": 1}}, "neighbours_Å": "O 2.07, O 2.08, O 2.13, O 2.14, La 2.72", "guest's_Bader_charge_e": 0.44, "cell's_moment_μB": 0, "highest_filled_level": {"over_the_film's_valence_edge_eV": 1.26, "share_on_the_guest": 0.62}, "atoms_within_3.6_Å_of_the_guest_xyz": "O 1.00 0.74 1.66; O 1.90 -0.83 -0.17; O -1.92 0.89 0.25; O -1.16 -1.01 -1.48; La -0.74 -2.50 0.77; Al -2.37 0.30 -1.35; Al 2.14 -0.87 1.67; La -0.48 2.77 1.10; O 0.49 2.75 -1.16; La 2.32 0.93 -1.83; O 0.95 -2.03 2.40; O -2.06 -1.04 2.35; O -2.01 1.56 -2.52; La -0.30 0.00 3.57; Al -0.43 2.42 -2.60"}, "cell 2": {"from_its_crystal_eV": 2.61, "charge_correction_in_that_eV": 0.07, "film's_bonds_changed": {"broken": {"La–O": 3}, "made": {"La–O": 3}}, "neighbours_Å": "O 1.98, O 2.07, O 2.11, O 2.16, Al 2.50, La 2.75", "guest's_Bader_charge_e": 0.42, "cell's_moment_μB": 0, "highest_filled_level": {"over_the_film's_valence_edge_eV": 1.66, "share_on_the_guest": 0.62}, "atoms_within_3.6_Å_of_the_guest_xyz": "O -0.08 -0.72 -1.84; O 2.06 0.12 -0.15; O -2.10 -0.06 0.14; O -0.11 0.97 1.92; Al -1.67 0.15 1.85; La 0.80 2.61 0.31; La -1.94 1.09 -2.01; Al 2.64 -1.38 0.59; O 1.55 -2.23 1.71; La 2.24 0.48 -2.55; O -0.89 3.14 -1.16"}}}, "+2": {"mean_from_its_crystal_eV": {"r²SCAN": 3.0, "r²SCAN+rVV10": 2.86, "PBEsol": 3.24}, "mean_from_the_free_atom_eV": {"r²SCAN": -4.1, "r²SCAN+rVV10": -4.71, "PBEsol": -5.13, "HSE06": -3.9, "DD-PBE0": -4.01}, "r²SCAN_lowest_sites": {"cell 1": {"from_its_crystal_eV": 3.04, "charge_correction_in_that_eV": 0.19, "film's_bonds_changed": {"broken": {"Al–O": 1, "La–O": 9}, "made": {"La–O": 13}}, "neighbours_Å": "O 2.05, O 2.08, O 2.11, O 2.19, O 2.33", "guest's_Bader_charge_e": 0.94, "cell's_moment_μB": 1.0, "guest's_Hirshfeld_moment_μB": 0.73, "highest_filled_level": {"over_the_film's_valence_edge_eV": 1.06, "share_on_the_guest": 0.65}, "lowest_empty_level": {"over_the_film's_valence_edge_eV": 2.43, "share_on_the_guest": 0.64}, "atoms_within_3.6_Å_of_the_guest_xyz": "O 0.60 -0.78 1.79; O 0.05 -1.75 -1.12; O -0.32 1.74 1.15; O -0.30 0.90 -1.97; O -2.32 -0.16 -0.16; La -1.68 2.54 -0.56; La -1.53 -1.50 2.46; Al 2.22 -1.41 2.01; La -1.98 -0.75 -2.57; Al 1.10 1.79 -2.60; La 1.84 2.30 1.62; Al -0.85 -3.21 -0.74; O 1.64 2.76 -1.23"}, "cell 2": {"from_its_crystal_eV": 2.97, "charge_correction_in_that_eV": 0.35, "film's_bonds_changed": {"broken": {"La–O": 3}, "made": {"La–O": 4}}, "neighbours_Å": "O 1.91, O 2.00, O 2.04, O 2.07, La 2.88", "guest's_Bader_charge_e": 0.83, "cell's_moment_μB": 1.0, "guest's_Hirshfeld_moment_μB": 0.69, "highest_filled_level": {"over_the_film's_valence_edge_eV": 0.93, "share_on_the_guest": 0.55}, "lowest_empty_level": {"over_the_film's_valence_edge_eV": 1.86, "share_on_the_guest": 0.62}, "atoms_within_3.6_Å_of_the_guest_xyz": "O -0.11 -0.66 -1.79; O 1.99 0.12 -0.13; O -0.16 0.96 1.80; O -2.07 -0.06 0.14; Al -1.76 0.20 1.87; La 0.73 2.76 0.33; Al 2.62 -1.36 0.63; La -2.11 1.23 -1.98; O 1.49 -2.16 1.74; La 2.19 0.57 -2.55; O -0.97 3.18 -1.11; Al -0.15 -1.69 -3.17"}}}, "+3": {"mean_from_its_crystal_eV": {"r²SCAN": 3.92, "r²SCAN+rVV10": 3.73, "PBEsol": 4.1}, "mean_from_the_free_atom_eV": {"r²SCAN": -3.19, "r²SCAN+rVV10": -3.84, "PBEsol": -4.27, "HSE06": -3.07, "DD-PBE0": -3.24}, "r²SCAN_lowest_sites": {"cell 1": {"from_its_crystal_eV": 3.93, "charge_correction_in_that_eV": 0.62, "film's_bonds_changed": {"broken": {"Al–O": 1, "La–O": 10}, "made": {"La–O": 13}}, "neighbours_Å": "O 1.96, O 1.99, O 2.03, O 2.10, O 2.33", "guest's_Bader_charge_e": 1.34, "cell's_moment_μB": 2.0, "guest's_Hirshfeld_moment_μB": 1.37, "highest_filled_level": {"over_the_film's_valence_edge_eV": 0.29, "share_on_the_guest": 0.58}, "lowest_empty_level": {"over_the_film's_valence_edge_eV": 1.21, "share_on_the_guest": 0.61}, "atoms_within_3.6_Å_of_the_guest_xyz": "O 0.55 -0.80 1.70; O 0.09 -1.68 -1.06; O -0.32 1.75 0.99; O -0.30 0.95 -1.85; O -2.32 -0.09 -0.20; Al 2.21 -1.35 2.00; La -1.83 2.66 -0.59; Al 1.07 1.85 -2.57; La -1.60 -1.50 2.52; Al -0.88 -3.15 -0.75; La -2.03 -0.66 -2.62; La 1.85 2.43 1.54; O 1.65 2.83 -1.21"}, "cell 2": {"from_its_crystal_eV": 3.91, "charge_correction_in_that_eV": 0.8, "film's_bonds_changed": {"broken": {"Al–O": 2, "La–O": 9}, "made": {"Al–O": 3, "La–O": 12}}, "neighbours_Å": "O 1.85, O 1.95, O 1.98, O 2.01", "guest's_Bader_charge_e": 1.24, "cell's_moment_μB": 2.0, "guest's_Hirshfeld_moment_μB": 1.28, "highest_filled_level": {"over_the_film's_valence_edge_eV": 0.17, "share_on_the_guest": 0.62}, "lowest_empty_level": {"over_the_film's_valence_edge_eV": 1.23, "share_on_the_guest": 0.58}, "atoms_within_3.6_Å_of_the_guest_xyz": "O -0.76 1.37 0.99; O 0.77 -1.43 -1.07; O -0.97 -1.38 1.04; O 1.06 1.18 -1.24; Al 1.83 -0.28 -1.91; Al 0.20 -2.33 1.97; La -1.52 -2.66 -1.15; O -3.23 -0.35 -0.70; La -2.24 0.01 2.70"}}}}, "run_times": ["the guest's starting places, by geometry alone, 2 runs: 21 to 22 s each on 4 vCPUs (Intel Xeon).", "relaxations with a learned potential, and not DFT, 20 runs (106 atoms): 4 to 17 s each on one shared H100.", "relaxations at each charge, in r²SCAN at the searches' cutoff, in our DFT code, 2 runs (106 atoms): 247 to 280 s each on one H100.", "relaxations at each charge, in r²SCAN at the searches' cutoff, in our DFT code, 10 runs (106 atoms): 474 to 1,391 s each on 4 vCPUs (AMD EPYC, Intel Xeon).", "relaxations of the film with the guest taken out, in r²SCAN at the searches' cutoff, in our DFT code, 4 runs (105 atoms): 407 to 771 s each on 4 vCPUs (AMD EPYC 9755).", "single points in r²SCAN, with the search for lower states, in our DFT code, 4 runs (105 atoms): 121 to 133 s each on 8 vCPUs (AMD EPYC 9755).", "single points in r²SCAN, then r²SCAN+rVV10, then PBEsol, with the search for lower states, in our DFT code, 12 runs (105 to 106 atoms): 85 to 397 s each on 8 vCPUs (AMD EPYC, AMD EPYC 9755, Intel Xeon).", "single points in HSE06, then DD-PBE0, with the search for lower states, in our DFT code, 2 runs (105 atoms): 16 to 19 s each on one H200.", "single points in HSE06, then DD-PBE0, with the search for lower states, in our DFT code, 10 runs (106 atoms): 31 to 57 s each on one H100.", "the free atom in r²SCAN, in our DFT code (1 atoms): 272 s on 8 vCPUs (AMD EPYC).", "the free atom in r²SCAN+rVV10, in our DFT code (1 atoms): 353 s on 8 vCPUs (AMD EPYC).", "the free atom in PBEsol, in our DFT code (1 atoms): 389 s on 8 vCPUs (AMD EPYC).", "the free atom in HSE06, in our DFT code (1 atoms): 138 s on 8 vCPUs (AMD EPYC).", "the free atom in DD-PBE0, in our DFT code (1 atoms): 124 s on 8 vCPUs (Intel Xeon).", "the guest's own crystal, relaxed in r²SCAN, in our DFT code (1 atoms): 13 s on 8 vCPUs (AMD EPYC).", "the guest's own crystal, relaxed in r²SCAN+rVV10, in our DFT code (1 atoms): 15 s on 8 vCPUs (AMD EPYC).", "the guest's own crystal, relaxed in PBEsol, in our DFT code (1 atoms): 10 s on 8 vCPUs (AMD EPYC)."]}